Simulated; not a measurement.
{"formula": "(NH4)2Co(SO4)2·6H2O", "space_group": "P2_1/c", "property": "relaxed structure and formation energy", "method": {"name": "r²SCAN+U+rVV10 (U = 2.3 eV on Co)", "program": "dft", "known_error": "On molecular and organic crystals with hydrogen in our tests, none with a Hubbard U, it put 14 formation energies 0.1 eV per atom below their measured enthalpies, and made volumes 5% too small, on average. Its competing phases and elements may have used any of our builds. Put on one zero, their energies agreed within 0.13 meV per atom in nine of ten, but about one magnetic run in fifty ended in another state."}, "notes": ["A learned potential took the relaxation's first steps, and DFT finished it. No distortion of lower symmetry was looked for, except any that an order of spins or orbitals brings, so the crystal may be unstable against one.", "The hull is built from a list of measured and predicted phases of these elements, in the same method. Most of those were relaxed by a learned potential and then loosely by DFT, which in a few left the potential's cell as it was.", "The energies of the metals with a U, and of O₂, F₂ and Cl₂, each have a shift that is fitted to measured formation enthalpies.", "The formation energy leaves out zero-point energy, which matters with so much hydrogen, and in our tests those of compounds rich in N–H bonds lay 0.06 to 0.19 eV per atom below their measured enthalpies.", "A label such as H1 counts that element's sites, in the structure's order.", "Our list of phases has no other structure of this formula, so none was compared.", "In our tests on oxides, the gap in r²SCAN with a U missed measured ones by 0.5 eV on average, and was about as often too wide as too narrow.", "r²SCAN+U+rVV10 can choose the wrong magnetic order, or give one to a crystal that really has none."], "caution": "Some of these results are doubtful; see the notes after them.", "structure": {"cell": {"a": 6.232, "b": 12.236, "c": 9.062, "beta": 107.18}, "sites": [["N", "4e", 0.3522, 0.1617, 0.6435], ["H", "4e", -0.0095, 0.1901, 0.8575], ["H", "4e", 0.0595, 0.5971, 0.7684], ["H", "4e", 0.089, 0.1193, 0.2608], ["H", "4e", 0.1889, 0.1714, 0.576], ["H", "4e", 0.3162, 0.0857, 0.2291], ["H", "4e", 0.3271, 0.6478, 0.5245], ["H", "4e", 0.343, 0.5593, 0.405], ["H", "4e", 0.3767, 0.0808, 0.6774], ["H", "4e", 0.3875, 0.2115, 0.7385], ["H", "4e", 0.4536, 0.1818, 0.5756], ["Co", "2a", 0, 0, 0], ["S", "4e", 0.2671, 0.6278, 0.0843], ["O", "4e", 0.032, 0.1155, 0.8375], ["O", "4e", 0.0582, 0.6734, 0.1075], ["O", "4e", 0.1611, 0.109, 0.1795], ["O", "4e", 0.2161, 0.5591, 0.9456], ["O", "4e", 0.3051, 0.5696, 0.5015], ["O", "4e", 0.3884, 0.5618, 0.2217], ["O", "4e", 0.4164, 0.7202, 0.0703]], "relaxed_in": "r²SCAN+U+rVV10 (U = 2.3 eV on Co)", "before_relaxation": {"source": "a measured one from the Crystallography Open Database", "space_group": "P2_1/c", "cell": {"a": 6.236, "b": 12.521, "c": 9.255, "beta": 107.04}, "sites": [["N", "4e", 0.3567, 0.152, 0.6334], ["H", "4e", 0.014, 0.1745, 0.861], ["H", "4e", 0.038, 0.601, 0.7523], ["H", "4e", 0.102, 0.125, 0.234], ["H", "4e", 0.234, 0.16, 0.577], ["H", "4e", 0.3, 0.095, 0.211], ["H", "4e", 0.324, 0.6321, 0.529], ["H", "4e", 0.338, 0.563, 0.42], ["H", "4e", 0.364, 0.089, 0.669], ["H", "4e", 0.4, 0.191, 0.707], ["H", "4e", 0.451, 0.162, 0.588], ["Co", "2a", 0, 0, 0], ["S", "4e", 0.2603, 0.6369, 0.0924], ["O", "4e", 0.0335, 0.1112, 0.8381], ["O", "4e", 0.0503, 0.6771, 0.1157], ["O", "4e", 0.1652, 0.1077, 0.1708], ["O", "4e", 0.2137, 0.5767, 0.9519], ["O", "4e", 0.3008, 0.5685, 0.4994], ["O", "4e", 0.377, 0.567, 0.2194], ["O", "4e", 0.4095, 0.7277, 0.0879]]}}, "values": {"formation_energy_eV_per_atom": -1.109, "energy_above_hull_meV_per_atom": 0, "band_gap_eV": 4.04, "gap_is_direct": true, "least_direct_gap_eV": 4.04, "density_g_per_cm3": 1.99, "volume_Å3_per_atom": 8.46, "magnetic_order": "ferromagnetic", "kind_of_order_is_decided_in_this_method": false, "net_moment_μB_per_formula_unit": 3.0, "dimensions_of_bonding": 0, "is_polar": false, "nearest_neighbours_Å": {"H–O": 0.98, "N–H": 1.02, "S–O": 1.47, "Co–O": 2.08}, "neighbours": {"N": "4 H (1 at 1.02 and 3 at 1.03 Å)", "H1, H2 and H6": "1 O at 0.98 to 0.99 Å, facing 1 O at 1.68 to 1.74 Å (O–H···O 170 to 177°)", "H3, H5 and H7": "1 O at 0.98 Å, facing 1 O at 1.77 to 1.83 Å (O–H···O 165 to 170°)", "H4, H8, H9 and H10": "1 N at 1.02 to 1.03 Å, facing 1 O at 1.79 to 1.99 Å (N–H···O 155 to 174°)", "Co": "6 O (2 at 2.08, 2 at 2.09 and 2 at 2.11 Å) [CoO₆ octahedron]", "S": "4 O (1 at 1.47 and 3 at 1.49 Å)", "O1, O3 and O5": "2 H at 0.98 to 0.99 Å (105 to 108° apart) and 1 Co at 2.08 to 2.11 Å", "O2, O4, O6 and O7": "1 S at 1.47 to 1.49 Å"}, "lowest_mixture_of_other_formulas": [{"formula": "CoSO4·4H2O", "space_group": "P2_1/c", "share_of_atoms": 0.462, "formation_energy_eV_per_atom": -1.252, "structure_is_from": "the Materials Project"}, {"formula": "(NH4)2SO4", "space_group": "Pna2_1", "share_of_atoms": 0.385, "formation_energy_eV_per_atom": -0.934, "structure_is_from": "the Materials Project"}, {"formula": "H2O", "space_group": "R-3", "share_of_atoms": 0.154, "formation_energy_eV_per_atom": -1.085, "structure_is_from": "the Materials Project"}], "energy_above_that_mixture_meV_per_atom": -5}, "measured": ["The calculation began from the structure of COD 2204139 (Li and Li, Acta Crystallographica E, 2004, doi:10.1107/S1600536804018872).", "Measured: density 1.9 g/cm³ (monoclinic).", "Measured: density 1.902 g/cm³ (298 K).", "Measured: volume 8.86 Å³/atom (298 K, diffraction)."], "notes_on_the_results": {"notes": ["The lowest orders that were compared lie within 1 meV per magnetic atom of each other, so in this method the crystal would order only below about 10 K, if at all, unless other pairs of spins couple more strongly.", "The strongest bonds, judged by their lengths, form separate CoO₆H₁₂, NH₄ and SO₄ groups, and the shortest contact between those is H–O at 1.68 Å. Between atoms other than H it is O–O at 2.67 Å.", "Without a learned potential's first steps, DFT ends in a similar structure, which isn't clearly lower.", "The formation energy is relative to N₂ molecules, H₂ molecules, Co's fitted energy, orthorhombic S₈ and O₂'s fitted energy.", "The relaxed crystal is itself among the listed phases, one from the Materials Project, and the Materials Project or the COD lists a sample in its space group.", "The magnetic order is undecided, since the lowest states are too close to rank with confidence.", "Occupations of the d shells' natural orbitals, out of 1 for each spin, with U = 2.3 eV on Co: Co, majority 1.00 × 5 and minority 1.00 × 2, 0.11, 0.10, 0.02.", "The electrons with a U may settle in several states, and this is the lowest that a search found in this cell.", "The band gap is direct, at the zone-boundary point k = (0.5, 0, 0). Both edges of the gap belong to the minority spin. The conduction bands are as low at the zone-boundary point k = (0, 0.5, 0.5), to within 0.01 eV. Here k is in the reciprocal axes of the conventional cell."]}, "run_times": {"relaxation_and_ground_state": ["The learned potential PET-OMat, first guess at the structure, which DFT may not use (78 atoms): 36 s on 4 vCPUs (AMD EPYC).", "r²SCAN+U+rVV10 single point, 26 runs: from 10 s (78 atoms, 20 k-points, light settings) to 82 s (156 atoms, 8 k-points, spin-polarised, light settings) on 16 vCPUs (Intel Xeon), summing to 15 min.", "r²SCAN+U+rVV10 search for the lowest filling of the orbitals, 4 runs (78 atoms, 6 k-points, spin-polarised, light settings): 39 s to 5.2 min each on 16 vCPUs (Intel Xeon), summing to 11 min.", "r²SCAN+U+rVV10 relaxation, 7 runs (78 atoms, spin-polarised): from 64 s (12 k-points, 7 steps) to 2.4 min (72 k-points, 2 steps) on 16 vCPUs (Intel Xeon), summing to 12 min.", "r²SCAN+U+rVV10 single point with band energies, 2 runs (78 atoms, 72 k-points, spin-polarised): 2.4 min (bands at 71 k-points) and 2.6 min (bands at 32 k-points) on 16 vCPUs (Intel Xeon).", "Together these used 11 vCPU-hours."]}}